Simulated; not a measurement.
{"series": "Wet etching of Si(OH)₃–CH₃, with 6 further water molecules", "what_changes": "the etchant", "about": "These values are gathered from the members' own records, and the series may have further members that aren't given here. A pair of members is compared in the methods that have both. The methods disagree on it if two put it in opposite orders, each by more than any stated margin, and it's otherwise too close to tell if one is within that margin. Signs are counted likewise. A percentage is null where the mean size is within the margin. Agreement between methods doesn't show that they're right.", "quantities": [{"quantity": "the free-energy barrier at 25 °C, in kJ/mol, as the largest rise from the separate reactants, their complex or an intermediate", "methods_and_checks": ["Each cluster is a free molecule, whose name gives the bond that breaks after a dash, or as atoms 1 and 2 of its SMILES, and one step's rate isn't a film's etch rate. The functionals' values are def2-TZVPD single points by PySCF 2.15.1, in SMD water unless another continuum is named, on B3LYP-D4's structures, which a learned potential proposed, and with B3LYP-D4's vibrations. Any CCSD(T) is Psi4 1.11's DLPNO, with MP2's correction to the basis limit and ωB97M-V's solvation. The separate reactants are the cluster alone, and the etchant with its waters, each at 1 mol/L but for water, which is pure. Every method's barrier is along the path whose top is the lowest found by ωB97M-V, though it may start from a minimum beside that path, and every method's highest free energy is on that same path, which needn't be the lowest by the other methods. These calculations missed their check against measurements. ωB97M-V's barriers are 13 kJ/mol (17%) off on average for molecules in water, and order 49 of 53 clearly different pairs rightly, but its differences are about as far off as the measured ones are large. Against films' etch rates it's 27 kJ/mol (30%) off for Si, Ge and their compounds, and 44 (54%) too low for metals' oxides. It orders only 24 of 35 clear pairs of films rightly, and wrongly makes nitride faster than silica in dilute HF, and Ge slower than Si in H₂O₂.", {"for": ["OH⁻", "H₃O⁺ (hydrolysis)"], "about": "Water's own path also runs in such a bath, so a barrier above water's doesn't mean that this etchant slows the step."}, {"for": ["H₃O⁺ (hydrolysis)"], "about": "H₃O⁺ has to stay beside the bond, and one of its own few waters attacks, so its barrier is probably higher than in a bath. "}], "members": [{"member": "water", "note": "Dissociative.", "ωB97M-V": 197.7, "PBE0-D3(BJ)": 181.3, "r²SCAN-D4": 168.3, "LC-ωPBE-D3(BJ)": 195.3, "ωB97M-V in C-PCM": 201.1}, {"member": "OH⁻", "note": "Associative. Its record lists a doubt.", "ωB97M-V": 137.6, "PBE0-D3(BJ)": 143.4, "r²SCAN-D4": 140.9, "LC-ωPBE-D3(BJ)": 151.0, "ωB97M-V in C-PCM": 133.8}, {"member": "H₃O⁺ (hydrolysis)", "note": "Dissociative.", "ωB97M-V": 177.1, "PBE0-D3(BJ)": 168.1, "r²SCAN-D4": 157.2, "LC-ωPBE-D3(BJ)": 181.4, "ωB97M-V in C-PCM": 177.4}, {"member": "HF", "note": "Associative.", "ωB97M-V": 164.5, "PBE0-D3(BJ)": 168.1, "r²SCAN-D4": 150.5, "LC-ωPBE-D3(BJ)": 174.3, "ωB97M-V in C-PCM": 174.3}, {"member": "F⁻", "note": "Associative.", "ωB97M-V": 172.4, "PBE0-D3(BJ)": 163.2, "r²SCAN-D4": 153.8, "LC-ωPBE-D3(BJ)": 184.9, "ωB97M-V in C-PCM": 157.7}, {"member": "HF₂⁻", "note": "Associative.", "ωB97M-V": 149.1, "PBE0-D3(BJ)": 154.0, "r²SCAN-D4": 139.0, "LC-ωPBE-D3(BJ)": 156.6, "ωB97M-V in C-PCM": 153.2}], "agreement": {"margin": 4.0, "all methods": {"on_each_member's_sign": {"agree": 6, "disagree": 0}, "on_each_pair's_order": {"agree": 11, "disagree": 1, "too_close_to_tell": 3}}, "PBE0-D3(BJ) against ωB97M-V": {"on_each_member's_sign": {"agree": 6, "disagree": 0}, "on_each_pair's_order": {"agree": 13, "disagree": 1, "too_close_to_tell": 1}, "mean_difference": -3.38, "mean_absolute_difference_as_percent_of_the_mean_size": 4.9, "mean_absolute_difference_in_changes_between_members_as_percent_of_their_mean_size": 42.3}, "r²SCAN-D4 against ωB97M-V": {"on_each_member's_sign": {"agree": 6, "disagree": 0}, "on_each_pair's_order": {"agree": 12, "disagree": 0, "too_close_to_tell": 3}, "mean_difference": -14.8, "mean_absolute_difference_as_percent_of_the_mean_size": 9.5, "mean_absolute_difference_in_changes_between_members_as_percent_of_their_mean_size": 50.3}, "LC-ωPBE-D3(BJ) against ωB97M-V": {"on_each_member's_sign": {"agree": 6, "disagree": 0}, "on_each_pair's_order": {"agree": 14, "disagree": 0, "too_close_to_tell": 1}, "mean_difference": 7.52, "mean_absolute_difference_as_percent_of_the_mean_size": 5.0, "mean_absolute_difference_in_changes_between_members_as_percent_of_their_mean_size": 27.0}, "ωB97M-V in C-PCM against ωB97M-V": {"on_each_member's_sign": {"agree": 6, "disagree": 0}, "on_each_pair's_order": {"agree": 13, "disagree": 1, "too_close_to_tell": 1}, "mean_difference": -0.15, "mean_absolute_difference_as_percent_of_the_mean_size": 3.6, "mean_absolute_difference_in_changes_between_members_as_percent_of_their_mean_size": 38.0}}}, {"quantity": "the path's highest free energy above the separate reactants at 25 °C, in kJ/mol", "methods_and_checks": ["Each cluster is a free molecule, whose name gives the bond that breaks after a dash, or as atoms 1 and 2 of its SMILES, and one step's rate isn't a film's etch rate. The functionals' values are def2-TZVPD single points by PySCF 2.15.1, in SMD water unless another continuum is named, on B3LYP-D4's structures, which a learned potential proposed, and with B3LYP-D4's vibrations. Any CCSD(T) is Psi4 1.11's DLPNO, with MP2's correction to the basis limit and ωB97M-V's solvation. The separate reactants are the cluster alone, and the etchant with its waters, each at 1 mol/L but for water, which is pure. Every method's barrier is along the path whose top is the lowest found by ωB97M-V, though it may start from a minimum beside that path, and every method's highest free energy is on that same path, which needn't be the lowest by the other methods. These calculations missed their check against measurements. ωB97M-V's barriers are 13 kJ/mol (17%) off on average for molecules in water, and order 49 of 53 clearly different pairs rightly, but its differences are about as far off as the measured ones are large. Against films' etch rates it's 27 kJ/mol (30%) off for Si, Ge and their compounds, and 44 (54%) too low for metals' oxides. It orders only 24 of 35 clear pairs of films rightly, and wrongly makes nitride faster than silica in dilute HF, and Ge slower than Si in H₂O₂.", {"for": ["OH⁻", "H₃O⁺ (hydrolysis)"], "about": "Water's own path also runs in such a bath, so a barrier above water's doesn't mean that this etchant slows the step."}, {"for": ["H₃O⁺ (hydrolysis)"], "about": "H₃O⁺ has to stay beside the bond, and one of its own few waters attacks, so its barrier is probably higher than in a bath. "}], "members": [{"member": "water", "ωB97M-V": 197.7, "PBE0-D3(BJ)": 181.3, "r²SCAN-D4": 168.3, "LC-ωPBE-D3(BJ)": 195.3, "ωB97M-V in C-PCM": 201.1}, {"member": "OH⁻", "ωB97M-V": 132.0, "PBE0-D3(BJ)": 133.8, "r²SCAN-D4": 129.0, "LC-ωPBE-D3(BJ)": 151.0, "ωB97M-V in C-PCM": 122.0}, {"member": "H₃O⁺ (hydrolysis)", "ωB97M-V": 177.1, "PBE0-D3(BJ)": 168.1, "r²SCAN-D4": 157.2, "LC-ωPBE-D3(BJ)": 181.4, "ωB97M-V in C-PCM": 177.4}, {"member": "HF", "ωB97M-V": 164.5, "PBE0-D3(BJ)": 168.1, "r²SCAN-D4": 150.5, "LC-ωPBE-D3(BJ)": 174.3, "ωB97M-V in C-PCM": 174.3}, {"member": "F⁻", "ωB97M-V": 172.4, "PBE0-D3(BJ)": 163.2, "r²SCAN-D4": 153.8, "LC-ωPBE-D3(BJ)": 184.9, "ωB97M-V in C-PCM": 157.7}, {"member": "HF₂⁻", "ωB97M-V": 149.1, "PBE0-D3(BJ)": 154.0, "r²SCAN-D4": 139.0, "LC-ωPBE-D3(BJ)": 156.6, "ωB97M-V in C-PCM": 153.2}], "agreement": {"margin": 4.0, "all methods": {"on_each_member's_sign": {"agree": 6, "disagree": 0}, "on_each_pair's_order": {"agree": 12, "disagree": 1, "too_close_to_tell": 2}}, "PBE0-D3(BJ) against ωB97M-V": {"on_each_member's_sign": {"agree": 6, "disagree": 0}, "on_each_pair's_order": {"agree": 13, "disagree": 1, "too_close_to_tell": 1}, "mean_difference": -4.05, "mean_absolute_difference_as_percent_of_the_mean_size": 4.5, "mean_absolute_difference_in_changes_between_members_as_percent_of_their_mean_size": 37.0}, "r²SCAN-D4 against ωB97M-V": {"on_each_member's_sign": {"agree": 6, "disagree": 0}, "on_each_pair's_order": {"agree": 13, "disagree": 0, "too_close_to_tell": 2}, "mean_difference": -15.8, "mean_absolute_difference_as_percent_of_the_mean_size": 9.6, "mean_absolute_difference_in_changes_between_members_as_percent_of_their_mean_size": 39.5}, "LC-ωPBE-D3(BJ) against ωB97M-V": {"on_each_member's_sign": {"agree": 6, "disagree": 0}, "on_each_pair's_order": {"agree": 14, "disagree": 0, "too_close_to_tell": 1}, "mean_difference": 8.45, "mean_absolute_difference_as_percent_of_the_mean_size": 5.6, "mean_absolute_difference_in_changes_between_members_as_percent_of_their_mean_size": 31.9}, "ωB97M-V in C-PCM against ωB97M-V": {"on_each_member's_sign": {"agree": 6, "disagree": 0}, "on_each_pair's_order": {"agree": 13, "disagree": 1, "too_close_to_tell": 1}, "mean_difference": -1.18, "mean_absolute_difference_as_percent_of_the_mean_size": 4.3, "mean_absolute_difference_in_changes_between_members_as_percent_of_their_mean_size": 39.9}}}, {"quantity": "the free energy of the whole reaction with the neutral reagent, between separate molecules with no explicit water at 25 °C, in kJ/mol", "methods_and_checks": ["Each cluster is a free molecule, whose name gives the bond that breaks after a dash, or as atoms 1 and 2 of its SMILES, and one step's rate isn't a film's etch rate. The functionals' values are def2-TZVPD single points by PySCF 2.15.1, in SMD water unless another continuum is named, on B3LYP-D4's structures, which a learned potential proposed, and with B3LYP-D4's vibrations. Any CCSD(T) is Psi4 1.11's DLPNO, with MP2's correction to the basis limit and ωB97M-V's solvation. The separate reactants are the cluster alone, and the etchant with its waters, each at 1 mol/L but for water, which is pure.", "Against eight measured equilibria, ωB97M-V's net reactions are 28 kJ/mol (109%) too favourable for the four in which HF replaces a borate's OH, and 6 (47%) off on average for the rest.", {"for": ["HF"], "about": "Against the NBS tables (Wagman et al., J. Phys. Chem. Ref. Data 11, Suppl. 2, 1982), ωB97M-V in SMD hydrates a lone HF 14 kJ/mol (43%) too weakly, and a water 4 kJ/mol (16%) too strongly, which by itself makes the side with HF too high."}], "members": [{"member": "water", "ωB97M-V": -99.2, "PBE0-D3(BJ)": -93.7, "r²SCAN-D4": -103.7, "LC-ωPBE-D3(BJ)": -94.5, "CCSD(T)": -100.1, "ωB97M-V in C-PCM": -107.6}, {"member": "HF", "ωB97M-V": -133.4, "PBE0-D3(BJ)": -126.5, "r²SCAN-D4": -139.9, "LC-ωPBE-D3(BJ)": -127.5, "CCSD(T)": -135.2, "ωB97M-V in C-PCM": -139.3}], "agreement": {"margin": 4.0, "all methods": {"on_each_member's_sign": {"agree": 2, "disagree": 0}, "on_each_pair's_order": {"agree": 1, "disagree": 0}}, "PBE0-D3(BJ) against ωB97M-V": {"on_each_member's_sign": {"agree": 2, "disagree": 0}, "on_each_pair's_order": {"agree": 1, "disagree": 0}, "mean_difference": 6.2, "mean_absolute_difference_as_percent_of_the_mean_size": 5.3, "mean_absolute_difference_in_changes_between_members_as_percent_of_their_mean_size": 4.1}, "r²SCAN-D4 against ωB97M-V": {"on_each_member's_sign": {"agree": 2, "disagree": 0}, "on_each_pair's_order": {"agree": 1, "disagree": 0}, "mean_difference": -5.5, "mean_absolute_difference_as_percent_of_the_mean_size": 4.7, "mean_absolute_difference_in_changes_between_members_as_percent_of_their_mean_size": 5.8}, "LC-ωPBE-D3(BJ) against ωB97M-V": {"on_each_member's_sign": {"agree": 2, "disagree": 0}, "on_each_pair's_order": {"agree": 1, "disagree": 0}, "mean_difference": 5.3, "mean_absolute_difference_as_percent_of_the_mean_size": 4.6, "mean_absolute_difference_in_changes_between_members_as_percent_of_their_mean_size": 3.5}, "CCSD(T) against ωB97M-V": {"on_each_member's_sign": {"agree": 2, "disagree": 0}, "on_each_pair's_order": {"agree": 1, "disagree": 0}, "mean_difference": -1.35, "mean_absolute_difference_as_percent_of_the_mean_size": 1.2, "mean_absolute_difference_in_changes_between_members_as_percent_of_their_mean_size": 2.6}, "ωB97M-V in C-PCM against ωB97M-V": {"on_each_member's_sign": {"agree": 2, "disagree": 0}, "on_each_pair's_order": {"agree": 1, "disagree": 0}, "mean_difference": -7.15, "mean_absolute_difference_as_percent_of_the_mean_size": 6.1, "mean_absolute_difference_in_changes_between_members_as_percent_of_their_mean_size": 7.3}}}]}